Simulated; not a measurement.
{"formula": "Ba3Gd4O9", "space_group": "R3", "property": "a calculation that gave no result", "of": {"calculation": "a slab", "settings": {"faces": 3, "most_electrons": 3000, "hybrid_electrons": 1650, "states": true, "thickness": 12, "hybrid": true}, "face": "(0 0 0 1)"}, "method": {"name": "a slab, for the crystal as relaxed in r²SCAN", "program": "dft"}, "notes": ["The remaining notes are on the crystal's structure and ground state.", "The gap in r²SCAN is typically 20 to 30% too narrow, by our tests.", "r²SCAN can choose the wrong magnetic order, or give one to a crystal that really has none."], "caution": "The crystal's structure or ground state is in some doubt; see the notes after the results.", "structure": {"cell": {"a": 6.165, "c": 25.827}, "sites": [["Ba", "3a", 0, 0, 0], ["Ba", "3a", 0, 0, 0.1676], ["Ba", "3a", 0, 0, 0.5784], ["Gd", "3a", 0, 0, 0.3024], ["Gd", "3a", 0, 0, 0.4282], ["Gd", "3a", 0, 0, 0.7397], ["Gd", "3a", 0, 0, 0.8661], ["O", "9b", 0.0151, 0.4304, 0.0289], ["O", "9b", 0.0939, 0.759, 0.9174], ["O", "9b", 0.1023, 0.3449, 0.4747]], "relaxed_in": "r²SCAN", "starting_structure": "a calculated one from the Open Quantum Materials Database"}, "ground_state": {"method": "r²SCAN", "program": "dft", "energy_above_hull_meV_per_atom": 33, "magnetic_order": "ferrimagnetic", "kind_of_order_is_decided_in_this_method": false}, "notes_on_the_results": {"notes": ["The slab of (0 0 0 1) gave no values. A run needed more time or memory than it was given.", "The remaining notes are on the crystal's structure and ground state.", "The magnetic order is undecided, since the lowest states are too close to rank with confidence. Its opposed Gd moments are equal, as in an antiferromagnet, and it counts as ferrimagnetic only because no symmetry relates their sites."]}, "run_times": {"this_calculation": ["The learned potential PET-OMat, first guess at the structure, which DFT may not use (16 atoms): 13 s on 4 vCPUs (AMD EPYC).", "The learned potential PET-OMat, screening and relaxations of candidate slabs, 4 runs (at most 96 atoms): from 70 s (1 face) to 5.0 min (14 faces) on 16 vCPUs, summing to 10 min.", "r²SCAN single point, 16 runs (spin-polarised): from 39 s (48 atoms, 4 k-points, cell with vacuum) to 17 min (64 atoms, 30 k-points, cell with vacuum) on 16 vCPUs (Intel Xeon), summing to 83 min.", "r²SCAN single point, 3 runs (16 atoms, spin-polarised): from 77 s (48 k-points) to 1.7 min (60 k-points) on 4 vCPUs (Intel Xeon), summing to 4.6 min.", "r²SCAN single point, 4 runs (spin-polarised, cell with vacuum): from 13 min (80 atoms, 45 k-points) to 29 min (96 atoms, 30 k-points) on 32 vCPUs (Intel Xeon), summing to 73 min.", "r²SCAN single point, unfinished (48 atoms, 16 k-points, spin-polarised, cell with vacuum): 5.0 h on 16 vCPUs (Intel Xeon).", "r²SCAN relaxation in a fixed cell, 7 runs (spin-polarised, cell with vacuum): from 2.0 min (48 atoms, 6 k-points, 9 steps) to 15 min (96 atoms, 12 k-points, 7 steps) on 16 vCPUs (Intel Xeon), summing to 43 min.", "HSE06 single point with band energies (16 atoms, 25 k-points, bands at 3 k-points, spin-polarised): 91 s on 16 vCPUs (Intel Xeon).", "r²SCAN single point with band energies, 2 runs (16 atoms, bands at 1 k-point, spin-polarised): 27 s (25 k-points) and 29 s (32 k-points) on 4 vCPUs (Intel Xeon).", "r²SCAN single point with band energies, 2 runs (80 atoms, 8 k-points, bands at 17 k-points, spin-polarised, cell with vacuum): 7.8 to 8.9 min each on 16 vCPUs (Intel Xeon).", "HSE06 single point, 2 runs (spin-polarised, cell with vacuum): 3.6 min (48 atoms, 4 k-points) and 28 min (64 atoms, 6 k-points) on 16 vCPUs (Intel Xeon).", "Together these used 169 vCPU-hours."]}}